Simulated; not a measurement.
{"formula": "MgV4O8", "space_group": "C2", "property": "dielectric response", "method": {"name": "r²SCAN+U (U = 1 eV on V) finite displacements for the vibrations and the Born charges, by forces and Berry phases, and HSE06 perturbation theory for the electronic permittivity, at 0 K, in its magnetic order and averaged over that order's domains", "program": "dft", "known_error": "In our tests of this method on magnetic insulators in which HSE06 gave a value, most of them with a U, the electronic permittivity was typically 5% from the measured one (12 crystals, whose mean errors reached 10%), and the static one typically 7% (15, many measured at room temperature, whose mean errors reached 21%)."}, "notes": ["Perturbation theory here doesn't take r²SCAN with spin, so the electronic permittivity is HSE06's, on the same structure.", "The indices and the reflectance, at normal incidence, hold well below the gap and above the vibrations, and the polarisability is by Clausius and Mossotti's relation. A single permittivity is a mean over directions, and the single index and the reflectance follow from the mean electronic permittivity. The principal indices are listed lowest first, and the birefringence is their spread.", "Tensors have x along a and y in the plane of a and b, and a Born tensor is that of the atom at its site's listed position, with a row for each direction of the field. An element's sites are numbered in the structure's order.", "The listed frequencies are harmonic, at Γ and transverse, with each degenerate set given once. Stability away from Γ wasn't calculated.", "The static permittivity is for a cell that keeps its shape, so it leaves out any part from a piezoelectric strain.", "The remaining notes are on the crystal's structure and ground state.", "The crystal's structure is within 0.1 Å of space group Imm2.", "In our tests on oxides, the gap in r²SCAN with a U missed measured ones by 0.5 eV on average, and was about as often too wide as too narrow.", "r²SCAN+U can choose the wrong magnetic order, or give one to a crystal that really has none."], "caution": "Some of these results are doubtful; see the notes after them.", "structure": {"cell": {"a": 8.502, "b": 7.995, "c": 5.974, "beta": 134.23}, "sites": [["Mg", "2a", 0, 0, 0], ["V", "4c", 0.0001, 0.3904, 0.7513], ["V", "4c", 0.2424, 0.1174, 0.7447], ["O", "4c", 0.0023, 0.1365, 0.7278], ["O", "4c", 0.0034, 0.6107, 0.2258], ["O", "4c", 0.2076, 0.3811, 0.2069], ["O", "4c", 0.222, 0.369, 0.7202]], "relaxed_in": "r²SCAN+U (U = 1 eV on V)", "starting_structure": "a calculated one from the Materials Project"}, "values": {"static_permittivity": 13.9, "electronic_permittivity": 4.7, "ionic_permittivity": 9.15, "refractive_index": 2.17, "principal_refractive_indices": [2.121, 2.163, 2.222], "birefringence": 0.101, "reflectance_below_the_gap": 0.136, "electronic_polarisability_Å3_per_formula_unit": 19.2, "static_permittivity_tensor": [[13.8, 0, -1.0], [0, 16.2, 0], [-1.0, 0, 11.6]], "electronic_permittivity_tensor": [[4.59, 0, -0.09], [0, 4.94, 0], [-0.09, 0, 4.59]], "born_charges_e": [{"site": "Mg", "mean": 2.17, "tensor": [[2.12, 0, 0.08], [0, 2.23, 0], [0.01, 0, 2.15]]}, {"site": "V1", "mean": 4.54, "tensor": [[4.26, -1.57, -0.95], [-1.23, 5.07, 1.5], [-0.73, 1.34, 4.29]]}, {"site": "V2", "mean": 2.64, "tensor": [[3.01, -0.74, 1.13], [-1.14, 2.77, -0.86], [1.21, -0.25, 2.14]]}, {"site": "O1", "mean": -2.61, "tensor": [[-2.48, 0.54, -0.41], [0.53, -2.77, -0.66], [-0.38, -0.44, -2.57]]}, {"site": "O2", "mean": -1.5, "tensor": [[-1.65, -0.43, -0.06], [-0.38, -1.63, 0.38], [-0.41, -0.26, -1.23]]}, {"site": "O3", "mean": -1.6, "tensor": [[-1.81, -0.25, 0.17], [-0.25, -1.76, -0.03], [0.08, -0.22, -1.24]]}, {"site": "O4", "mean": -2.55, "tensor": [[-2.39, 0.56, 0.08], [0.51, -2.79, 0.52], [0.22, 0.63, -2.47]]}], "infrared_active_frequencies_cm-1": [122, 133, 170, 203, 231, 234, 243, 270, 292, 302, 329, 343, 350, 360, 370, 374, 392, 398, 414, 436, 440, 443, 467, 484, 495, 501, 514, 526, 549, 576, 591, 592, 604, 658, 681, 696], "permittivity_that_each_adds": [0.12, 0.1, 0.0, 0.48, 0.58, 0.0, 0.01, 0.02, 0.8, 0.24, 0.16, 0.17, 0.38, 1.63, 0.25, 0.57, 0.01, 0.02, 0.89, 0.57, 1.39, 0.0, 0.01, 0.0, 0.17, 0.09, 0.04, 0.08, 0.03, 0.05, 0.11, 0.07, 0.02, 0.01, 0.0, 0.07], "other_optical_frequencies_cm-1": [], "highest_polar_longitudinal_frequency_cm-1": 755}, "ground_state": {"method": "r²SCAN+U", "program": "dft", "energy_above_hull_meV_per_atom": 83, "magnetic_order": "antiferromagnetic"}, "notes_on_the_results": {"notes": ["Of the 9.15 that the ions add to the mean permittivity, 1.63 comes from the vibration at 360 cm⁻¹ (kinetic energy 84% O and 13% V), 1.39 from that at 440 cm⁻¹ (71% O and 28% V) and 0.89 from that at 414 cm⁻¹ (77% O and 19% V). The lowest vibration that adds 0.1 or more is at 122 cm⁻¹ (89% V and 11% O), and adds 0.12. The polar vibrations' mean frequency, weighted by what each adds and taken over inverse squares, is 317 cm⁻¹.", "The lowest optical vibration's kinetic energy is 89% V and 11% O, and the highest one's 80% O and 20% V.", "Where the gap without exact exchange is narrow or closed, as it is here, HSE06's electronic permittivity can be far off.", "For comparison, the crystal was relaxed again and calculated wholly in PBEsol, with a U of 2.4 eV on V. Its volume there is 0.5% smaller, and its space group is Imm2. Its gap on the k-mesh is then 0.72 eV. That gives a mean electronic permittivity of 6.70 and a static one of 15.3, with the lowest vibration at 124 cm⁻¹. That relaxation, and any run in PBEsol with phonons or Berry phases, count in this record's times, but not in its values.", "The remaining notes are on the crystal's structure and ground state.", "The crystal's relaxation began in space group P1 with 13 atoms in the primitive cell, and ended within 0.03 Å of the higher symmetry of space group C2.", "Another structure of this formula, one from the Materials Project in space group C2/m, lies 16 meV per atom below the crystal."]}, "run_times": {"this_property": ["r²SCAN+U finite-difference Γ-point phonons with their ground state (26 atoms, 150 k-points, spin-polarised): 2.9 h on 16 vCPUs (Intel Xeon).", "r²SCAN+U single point with Berry-phase polarisation, 79 runs (26 atoms, 245 k-points, spin-polarised): 94 s to 6.1 min each on 16 vCPUs (Intel Xeon), summing to 4.8 h.", "HSE06 single point (26 atoms, 36 k-points, spin-polarised): 52 min on 16 vCPUs (Intel Xeon).", "HSE06 DFPT permittivity and Born charges with their ground state (26 atoms, 36 k-points, further k-points of its own for the field's response, spin-polarised): 29 min on 32 vCPUs (Intel Xeon).", "PBEsol+U single point, 3 runs (26 atoms, spin-polarised): from 12 s (36 k-points) to 1.9 min (192 k-points) on 16 vCPUs (Intel Xeon), summing to 2.4 min.", "PBEsol+U search for the lowest filling of the orbitals (26 atoms, 8 k-points, spin-polarised, light settings): 1.7 min on 4 vCPUs (Intel Xeon).", "PBEsol+U relaxation, 2 runs (26 atoms, spin-polarised): 79 s (150 k-points, 2 steps) and 87 s (64 k-points, 11 steps) on 16 vCPUs (Intel Xeon).", "PBEsol+U single point with band energies, 2 runs (26 atoms, 150 k-points, spin-polarised): 2.0 min (bands at 44 k-points) and 3.9 min (bands at 242 k-points) on 16 vCPUs (Intel Xeon).", "PBEsol+U DFPT Γ-point phonons, permittivity and Born charges with their ground state (26 atoms, 84 k-points, further k-points of its own for the field's response, spin-polarised): 30 min on 16 vCPUs (Intel Xeon).", "Together these used 164 vCPU-hours."]}}